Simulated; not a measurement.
{"formula": "ScPd2Ga", "space_group": "Fm-3m", "property": "optical response and colour of a metal", "method": {"name": "r²SCAN", "program": "dft", "known_error": "In our tests on 21 metals, its reflectance near 633 nm missed the measured one by 4 percentage points in the median, but by 19 to 28 in copper, TiN and AuAl₂, and in an earlier test by 38 in VN."}, "notes": ["The spectrum is that of independent particles, without local fields or spin–orbit coupling. The free electrons' damping isn't calculated, but taken as 0.1 eV. The transitions between bands are smeared by 0.1 eV, and their lifetimes, which would smooth peaks and dips, are left out.", "A reflectance is a flat surface's at normal incidence, and the colour is that of its mirror reflection in daylight. They and ε are means over polarisations. The film is free-standing and has that mean ε, and the sunlight is AM1.5G. The sphere is far smaller than the wavelength, and a value for a range is a mean over photon energy. The dip is the lowest clear local minimum from 390 to 750 nm, and its place is only rough.", "The lowest plasmon is taken as the first energy at which ε₁ rises through zero with an ε₂ under 2, or under 5 if that zero is sharp. The strongest peak of energy loss can lie far higher. Over 8 eV ε₁ often grazes zero, so the plasmon can be many eV wide, and another zero could have counted. Its energy hasn't been tested against measurement."], "caution": "The crystal's structure or ground state is in some doubt; see the notes after the results.", "structure": {"cell": {"a": 6.336}, "sites": [["Sc", "4a", 0, 0, 0], ["Pd", "8c", 0.25, 0.25, 0.25], ["Ga", "4b", 0.5, 0.5, 0.5]], "relaxed_in": "r²SCAN", "starting_structure": "a measured one from the Crystallography Open Database"}, "values": {"unscreened_plasma_energy_of_free_electrons_eV": 5.94, "lowest_plasmon_eV": 12.97, "interband_onset_eV": null, "reflectance_percent": {"450 nm": 34, "550 nm": 33, "633 nm": 58, "650 nm": 62}, "permittivity_at_633_nm": {"ε1": -5.4, "ε2": 6.7}, "dip_in_reflectance": {"wavelength_nm": 520, "reflectance_percent": 26}, "interband_ε2": {"0.5 eV": 38, "0.75 eV": 20, "1 eV": 21, "1.25 eV": 21, "1.5 eV": 18, "2 eV": 6.1, "3 eV": 8.3, "5 eV": 8.8}, "plasmonic_quality_−ε1/ε2_at_633_nm": 0.81, "colour_CIELAB": {"L*": 68, "a*": 21, "b*": 7, "C*": 22}, "sunlight_absorbed_by_an_opaque_piece_percent": 40, "daylight_through_a_10_nm_film_percent": 55, "absorption_of_a_small_sphere_in_water_um2_per_um3": {"400 to 700 nm": 24, "700 to 1350 nm": 5.5}, "mean_interband_ε2_from_800_to_2500_nm": 22}, "ground_state": {"method": "r²SCAN", "program": "dft", "energy_above_hull_meV_per_atom": 0, "magnetic_order": "none"}, "notes_on_the_results": {"notes": ["The mean ε₁ first rises through zero at 2.27 eV, but with an ε₂ of 5.2 that is too damped to count as a plasmon. The lowest zero that is sharp, or has little loss, is the plasmon at 12.97 eV.", "Up to 8 eV, the mean ε₂ of the transitions between bands has local peaks of 28 at 1.4 eV, 14 at 3.6 eV and 14 at 5.3 eV. It is already over 1 at 0.3 eV, the lowest energy that is looked at, so no onset is given. A clear window, in which it stays under 1 just above the plasmon, is looked for only where the plasmon lies under 5 eV.", "Between 0.5 and 5 eV, a small sphere of it in water absorbs with its most prominent peak at 2.16 eV, where its cross-section for each volume is 38 μm² per μm³ and ε is −2.0 + 5.7i. The sphere's plasmon needs ε₁ near −3.5 and a small ε₂.", "The remaining notes are on the crystal's structure and ground state.", "Learned potentials relaxed some other structures of this formula and put them higher, and DFT didn't calculate them, so one may still be lower."]}, "run_times": {"this_property": ["r²SCAN single point with independent-particle optics (4 atoms, 1,024 k-points, 35 empty bands): 52 s on 4 vCPUs (AMD EPYC)."]}}